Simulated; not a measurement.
{"formula": "Lu0.1Bi0.9VO4", "space_group": "I4_1/a", "property": "random alloy", "of": {"alloy": "Lu1-xBixVO4", "x": 0.9}, "method": {"name": "r²SCAN on a special quasirandom cell of 120 atoms, at 0 K and without the entropy of mixing; the gap is HSE06's without spin–orbit coupling, self-consistent on one k-point, plus what a dense mesh adds in the end members, and with degenerate band edges averaged", "program": "The DFT code, and icet 4.0 for the arrangement", "known_error": "In our tests on 25 oxides of early transition metals to which it gave 2 to 4 eV, HSE06 missed the measured gap, mostly an edge of absorption, by 0.4 eV on average, and was usually too wide."}, "notes": ["In our tests two codes' mixing energies differed by up to 1.3 meV per atom, which here would be 0.09 eV in the interaction parameter.", "The cell holds only 2 Lu atoms, so it is a rough stand-in for a random alloy, above all for the bowing.", "The distances are means over each shared site's 8 nearest atoms.", "The formation energy is relative to rhombohedral Bi, hcp Lu (ferromagnetic in r²SCAN, unlike the real metal; the moments lower that metal by about 25 meV per Lu atom), bcc V and O₂ molecules.", "Coordinates of k are in the reciprocal axes of the conventional cell."], "values": {"band_gap_eV": 3.33, "band_gap_with_spin_orbit_eV": 3.19, "gap_type": "indirect", "valence_top_at": "near k = (0.32, 0.35, 0)", "conduction_bottom_at": "near k = (0.09, 0.5, 0)", "least_direct_gap_eV": 3.44, "gaps_to_the_conduction_edge_at_other_points_eV": {"zone-boundary point k = (0.5, 0, 0.5)": 3.37, "Γ": 3.6}, "bowing_at_this_x_eV": 1.42, "bowing_with_spin_orbit_eV": 1.55, "end_members_gaps_in_this_structure_eV": {"LuVO4": 4.18, "BiVO4": 3.29}, "mixing_energy_meV_per_atom": 2.0, "interaction_parameter_eV_per_shared_site": 0.135, "formation_energy_eV_per_atom": -2.225, "density_g_per_cm3": 7.06, "volume_Å3_per_atom": 12.56, "volume_above_vegards_law_percent": 0.0, "mean_nearest_neighbour_distances_Å": {"Lu–O": 2.35, "Bi–O": 2.45}}, "structure": {"origin_choice": 2, "cell": {"a": 5.106, "c": 11.563}, "sites": [[{"Lu": 0.1, "Bi": 0.9}, "4a", 0, 0.25, 0.125], ["V", "4b", 0, 0.25, 0.625], ["O", "16f", 0.1402, -0.0004, 0.2961]], "relaxed_in": "r²SCAN", "starting_structure": "one between the relaxed LuVO4 and BiVO4, both begun in the structure of LuVO4, which is a calculated one from the Materials Project"}, "ground_state": {"method": "r²SCAN", "program": "dft", "energy_above_hull_meV_per_atom": 4}, "notes_on_the_results": {"notes": ["The gap with spin–orbit coupling is HSE06's, less the 0.14 eV that the coupling takes from r²SCAN's gap in this cell.", "The bowing is of the gap from near k = (0.32, 0.35, 0) to near k = (0.09, 0.5, 0), which is 5.02 eV in LuVO4 and 3.29 in BiVO4.", "The structure is the supercell's average, in LuVO4's symmetry, and the atoms lie up to 0.10 Å from its sites. A learned potential took the relaxation's first steps, and DFT finished it."]}, "run_times": {"this_property": ["r²SCAN single point, 2 runs (12 atoms): 8 s (288 k-points) and 9 s (75 k-points, spin-polarised) on 4 vCPUs.", "r²SCAN relaxation (12 atoms, 75 k-points, 6 steps): 7 s on 4 vCPUs (AMD EPYC).", "r²SCAN single point with band energies, 2 runs (12 atoms, 75 k-points): 4 s (bands at 3 k-points) and 7 s (bands at 80 k-points) on 4 vCPUs (AMD EPYC).", "The learned potential PET-OMat, first guess at the structure, which DFT may not use (12 atoms): 9 s on 4 vCPUs (Intel Xeon).", "r²SCAN single point, 5 runs (12 atoms): from 9 s (75 k-points, spin-polarised) to 12 s (256 k-points) on 4 vCPUs (Intel Xeon), summing to 52 s.", "r²SCAN relaxation, 3 runs (12 atoms): from 7 s (36 k-points, 2 steps) to 13 s (75 k-points, 7 steps) on 4 vCPUs (Intel Xeon), summing to 31 s.", "r²SCAN relaxation (120 atoms, 2×2×2 k-mesh, 4 steps): 2.6 min on 16 vCPUs (Intel Xeon).", "r²SCAN single point with band energies, 5 runs (12 atoms): from 5 s (10 k-points, bands at 5 k-points) to 12 s (75 k-points, bands at 60 k-points) on 4 vCPUs (Intel Xeon), summing to 45 s.", "r²SCAN single point with band energies (120 atoms, 1 k-point, bands at 15 k-points): 2.5 min on 16 vCPUs (Intel Xeon).", "The learned potential PET-MAD, relaxations of the shaken end members, with the choice of their supercell (120 atoms): 59 s on 4 vCPUs (AMD EPYC).", "HSE06 single point with band energies, 4 runs (12 atoms, bands at 5 k-points): from 19 s (75 k-points) to 29 s (10 k-points) on 16 vCPUs (Intel Xeon), summing to 1.7 min.", "icet and the learned potential PET-MAD, search for a special quasirandom structure, and its relaxation to start DFT from (120 atoms): 54 s on 4 vCPUs (Intel Xeon).", "r²SCAN+SOC single point with band energies, 2 runs (12 atoms, 10 k-points, bands at 5 k-points): 12 to 14 s each on 4 vCPUs (Intel Xeon).", "r²SCAN+SOC single point with band energies (120 atoms, 1 k-point, bands at 2 k-points): 1.8 min on 16 vCPUs (Intel Xeon).", "HSE06 single point with unfolded bands (120 atoms, 1 k-point, bands at 5 k-points): 57 min on 16 vCPUs (Intel Xeon).", "Together these used 18 vCPU-hours.", "Its runs, timed or not, include those on its pure end members."]}}